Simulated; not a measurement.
{"material": "amorphous Sc₂O₃ on monolayer MoSe₂", "family": "amorphous insulators on monolayer channels", "design": {"channel": "MoSe2", "host": "Sc", "guest": null, "share": 0.5, "nitrogen": 0}, "what": "band alignment of amorphous Sc₂O₃ and monolayer MoSe₂, as the mean of 14 stacks", "method": "A stack is periodic, with one perfect trigonal prismatic sheet of 12 formula units between the two faces of a film of the insulator. The film was melted and quenched alone by the learned potential PET-MAD, with every mass set to 25 u, and four hydrogens on each face, which extra anions balance (two H₂O in an oxide). Restraints kept it within 21 Å, the anions apart, and each hydrogen on an anion near its face. That potential, with D3's dispersion, laid the sheet on the film and set the stack's height. Then r²SCAN+rVV10 relaxed its atoms for up to about eight steps at Γ, and r²SCAN at one other k-point lined up the sheet and the film's middle by the potentials at their atoms. The insulator's edges are medians over 5 cells of the glass alone, which PET-MAD quenched and r²SCAN relaxed. They are from PBE0 with 1/ε∞ of exact exchange, in one snapshot of PET-MAD's zero-point and 300 K vibrations. The sheet is cut from the 2H crystal, as r²SCAN+rVV10 relaxes that. Its edges are the free sheet's in HSE06, each moved as spin–orbit coupling moves r²SCAN's. The code is our DFT code, but for the crystal, the spin–orbit shifts and the glass's ε∞, which are VASP's. VASP is version 6.6.1, in our patched build r9 for the channel, and our patched build r10 for the permittivity. Stacks and cells of the glass are tested by their structures, with limits of our own, and those that fail are left out of the means. A stack fails if its film flew apart in the melt, if its film is polarised, if it holds a molecule of N₂, or if it partly crystallised. A cell of the glass fails for either of the last two reasons, and also counts as partly crystallised if neighbouring cations' bond-order vectors q₆ overlap by over 0.5 on average. One with a bond between two anions is also run in r²SCAN on 2×2×2 k-points, and fails unless it has a gap of at least 0.5 eV there. Any that fail several tests are counted under only one. The method's own check against measurements was made without these tests. A film counts as polarised if its ions' formal charges, such as −2 for O, add up to a dipole of over 15 e Å, or if its potential varies by over 1 eV with depth. That potential is r²SCAN's at the atoms, less the bulk glass's, averaged over each of six layers 3 Å deep, and without the part that the two surfaces share in the median of this design's films. In 1 of the 5 cells of the glass that count, the conduction edge passes over a different number of empty levels in the snapshot than at rest, so its shift with the vibrations is partly a change of level. PET-MAD gives forces in two ways, as the gradient of its energy and by a quicker direct prediction, which needn't agree with it. The glass alone was quenched with the gradient. The stacks, and the glasses in the method's own check against measurements, were quenched with the direct forces. The optical permittivity is from r²SCAN in VASP.", "check_against_measurements": {"summary": "This method failed its check, against 20 barriers for holes by photoemission on MoS₂ and WS₂ of one or more layers. A change of insulator was 1.31 eV off (root mean square), where 0.5 was allowed and predicting no change gives 1.28. The values were 1.0 eV off, and the worst, one each of TiO₂ and ZnO, 2.5 eV. Three changes of channel on silica were 0.95 eV off, against 0.57. Six conduction edges by internal photoemission were from 0.4 eV too low to 1.4 eV too high. These figures are from before hydrogen was tethered to the anions in the melt. The channel's gap, which the barrier for electrons subtracts, is unchecked, as are the density, the permittivity and the bonds.", "properties": {}}, "caveats": ["A stack has a gap if r²SCAN gives it over 0.3 eV at its one k-point. The others are averaged in, and the mean is unsound if they are the majority.", "By our own rule, a cell is partly crystallised if its cations' strongest Bragg peak is over half a perfect crystal's. Glassy ones have 0.15 to 0.4 of it, and some lie between.", "The hybrid's gaps of these glasses can miss those of real films by about 2 eV either way. Silica's is 9.9 eV against a measured 8.9 (Afanas'ev and Stesmans, 2000).", "The quick quench leaves defects in some films, such as molecules of water, or silicon with under four anions."], "caution": "Some of these results are doubtful; see the notes after them.", "percent_of_stacks_with_a_gap": 100.0, "channel_gap_ev": 1.799, "values": {"electron_barrier_ev": 2.292, "hole_barrier_ev": 1.71, "insulator_gap_ev": 5.801, "density_g_cm3": 3.718, "optical_permittivity": 4.258}, "standard_errors_of_sampling": {"electron_barrier_ev": 0.137, "hole_barrier_ev": 0.11, "insulator_gap_ev": 0.154, "density_g_cm3": 0.042, "optical_permittivity": 0.049}, "standard_deviation_between_stacks_ev": 0.332, "with_the_glass_edges_from": {"r2scan": {"electron_barrier_ev": 1.707, "hole_barrier_ev": 0.813}, "hse06": {"electron_barrier_ev": 2.204, "hole_barrier_ev": 1.481}, "dielectric_dependent_pbe0_at_rest": {"electron_barrier_ev": 2.528, "hole_barrier_ev": 1.804}}, "tests_of_the_structures": {"stacks": {"calculated": 16, "passed": 14, "partly_crystallised": 1, "polarised": 1}, "cells_of_the_glass": {"calculated": 6, "passed": 5, "partly_crystallised": 1}}, "estimate_for_four_sheets": {"how": "No such stack was calculated. Four free sheets' edges are placed by the potentials at their outermost sheet's atoms, in the monolayer's line-up. They are from a 6×6 k-mesh, which can widen the gap by about 0.1 eV.", "electron_barrier_ev": 2.331, "hole_barrier_ev": 1.931, "channel_gap_ev": 1.539}, "definitions": "The barrier for holes is the channel's valence edge less the insulator's, and that for electrons is the insulator's conduction edge less the channel's. By our own rule, the glass's valence edge passes over one filled level for every 20 anions, which in oxides usually puts it 0.2 to 0.7 eV under the highest, and with nitrogen can put it further. Its conduction edge passes over up to as many empty levels that are spread over fewer than ten atoms.", "notes_on_the_results": {"caveats": ["The barriers rest on the dipoles of the film's faces, which the potential and the assumed amount of hydrogen set, and the standard errors leave that out. The potential feels no long-range field, and nothing keeps a film unpolarised. So a stack's barriers are for the film's middle, between faces whose own can differ by up to 1 eV in the stacks that count. An insulator that is grown on a sheet may meet it quite differently, and its screening of the sheet's gap isn't included."]}, "run_times": ["r²SCAN and HSE06 on the channel in our DFT code, 2 runs (3 to 12 atoms): 10 to 58 s each on 16 vCPUs (AMD EPYC).", "melt and quench of the film with PET-MAD, 16 runs (137 atoms): 1,564 to 3,142 s each on 4 vCPUs (AMD EPYC).", "relaxation of the sheet on the film with PET-MAD and D3, 16 runs (173 atoms): 269 to 439 s each on 4 vCPUs (AMD EPYC, Intel Xeon).", "r²SCAN+rVV10 relaxation of the stack in our DFT code, 16 runs (173 atoms): 77 to 180 s each on 16 vCPUs (AMD EPYC, Intel Xeon).", "melt, quench and vibrations of the glass with PET-MAD, on its energy's gradient, 6 runs (105 atoms): 5,042 to 5,521 s each on 4 vCPUs (AMD EPYC).", "r²SCAN relaxation of the glass in our DFT code, 6 runs (105 atoms): 100 to 505 s each on 16 vCPUs (AMD EPYC, Intel Xeon).", "levels of the glass in our DFT code, once with HSE06 and twice with dielectric-dependent PBE0, 6 runs (105 atoms): 187 to 273 s each on 16 vCPUs (AMD EPYC)."]}